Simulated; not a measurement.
{"formula": "Cm2Br5", "space_group": "P2_1/m", "property": "band gap", "method": {"name": "HSE06, without phonons or spin–orbit coupling", "program": "dft", "known_error": "We have no test on such magnets, and in our tests on four magnetic dioxides of actinides HSE06 missed the measured gap by 0.3 eV on average."}, "notes": ["Whether the gap is direct is judged in the zone of the magnetic cell, which is twice as large as the crystal's primitive cell and folds its bands.", "HSE06 with spin–orbit coupling isn't set up here for magnets.", "The remaining notes are on the crystal's structure and ground state.", "Nearly all the compounds of Cm from which the hull is built are copies of like elements' compounds, so a missing competing phase is likelier than usual.", "A non-collinear magnetic order, of which none was calculated, may be lower.", "The ground state's band edges weren't searched for again with spin–orbit coupling, so its gap with that may be too wide. The ground state's two gaps alone don't show whether spin–orbit coupling has inverted the bands.", "r²SCAN+rVV10 can choose the wrong magnetic order, or give one to a crystal that really has none."], "structure": {"cell": {"a": 7.867, "b": 4.051, "c": 13.161, "beta": 89.96}, "sites": [["Cm", "2e", 0.0799, 0.25, 0.3409], ["Cm", "2e", 0.59, 0.25, 0.8415], ["Br", "2e", 0.145, 0.25, 0.1169], ["Br", "2e", 0.1596, 0.25, 0.7258], ["Br", "2e", 0.4545, 0.25, 0.3197], ["Br", "2e", 0.6444, 0.25, 0.0727], ["Br", "2e", 0.8084, 0.25, 0.5089]], "relaxed_in": "r²SCAN+rVV10", "starting_structure": "a guess, made by putting other elements into another crystal's structure, with its cell estimated from like compounds, by learned potentials and a fit to DFT's volumes"}, "values": {"band_gap_eV": 1.17, "gap_type": "indirect", "least_direct_gap_eV": 1.25, "band_gap_with_spin_orbit_eV": null}, "ground_state": {"method": "r²SCAN+rVV10", "program": "dft", "energy_above_hull_meV_per_atom": 0, "band_gap_eV": 0.42, "band_gap_with_spin_orbit_eV": 0.27, "magnetic_order": "antiferromagnetic"}, "notes_on_the_results": {"notes": ["HSE06's result is from a start with a U on the d or f orbitals (but none in the result), which ends 55 meV per atom below the usual start, with no atom moved.", "Spin–orbit coupling, which is left out, splits the 5f bands of curium, and may change this gap markedly."]}, "run_times": {"this_property": ["HSE06 single point with band energies, 2 runs (28 atoms, 15 k-points, bands at 10 k-points, spin-polarised): 15 to 20 min each on 32 vCPUs (Intel Xeon).", "PBEsol+U single point (28 atoms, 6 k-points, spin-polarised): 32 s on 4 vCPUs (Intel Xeon).", "HSE06 single point (28 atoms, 15 k-points, spin-polarised): 6.2 min on 32 vCPUs (Intel Xeon).", "Together these used 22 vCPU-hours."]}}